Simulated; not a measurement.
{"formula": "HoNbO4", "space_group": "C2/c", "property": "surface energy and band edges", "of": {"face": "(0 1 0)", "termination": "2 O, with Ho at 0.91 Å beneath it as cut"}, "method": {"name": "r²SCAN on a slab, with HSE06 for the band edges that are marked so", "program": "our DFT code", "known_error": "In our tests on ten faces, ionisation energies were on average 0.4 eV off in HSE06 and 0.8 in r²SCAN, and up to 1.1 and 1.7 too low (MgO), and seven faces' affinities 0.3 and 0.4 eV off on average, and up to 0.9 and 1.2; the surface energy is untested."}, "notes": ["The cut breaks 15.0 Ho–O (2.36 Å) bonds per nm², for the two new faces together.", "The band edges leave out the 4f levels of Ho, which may really lie in the gap and set the ionisation energy or the affinity.", "The slab is bare and stoichiometric. A learned potential (PET-OMat) chose its cut and starting positions, from which r²SCAN relaxed it, with its middle held. A reconstruction may have been missed.", "The remaining notes are on the crystal's structure and ground state.", "Ho is calculated as trivalent, with its 4f electrons held in the core, so their moment and levels are left out. Its PAW file is pslibrary's, regenerated with an added f projector that was set by agreement with VASP.", "The gap in r²SCAN is usually too narrow, but the 4f levels that are left out, above all Pr's and Tb's, can really lie inside a wide gap, and make the real one narrower still."], "structure": {"cell": {"a": 7.057, "b": 10.915, "c": 5.078, "beta": 131.96}, "sites": [["Ho", "4e", 0, 0.1283, 0.25], ["Nb", "4e", 0, 0.6088, 0.25], ["O", "8f", 0.162, 0.2888, 0.662], ["O", "8f", 0.2484, 0.4677, 0.2034]], "relaxed_in": "r²SCAN", "starting_structure": "a calculated one from the Materials Project", "slab": {"atoms": 36, "thickness_A": 16.4, "surface_cell": {"a": 5.08, "b": 5.26, "gamma": 93.9}}}, "values": {"surface_energy_J_per_m2": 0.85, "ionisation_energy_eV": 7.76, "electron_affinity_eV": 3.62, "ionisation_energy_hse06_eV": 8.5, "electron_affinity_hse06_eV": 3.27, "gap_at_face_eV": 4.14, "tensile_surface_stress_averaged_over_directions_N_per_m": 1.2, "outer_atoms_move_out_from_slab_middle_A": {"O": -0.03}}, "ground_state": {"method": "r²SCAN", "program": "our DFT code", "energy_above_hull_meV_per_atom": 0, "magnetic_order_without_4f_moments": "none"}, "run_times": {"this_property": ["The learned potential PET-OMat, first guess at the structure, which DFT may not use (12 atoms): 9 s on 4 vCPUs (Intel Xeon).", "The learned potential PET-OMat, screening and relaxations of candidate slabs, 3 runs (at most 128 atoms): from 1.7 min (1 face) to 7.5 min (14 faces) on 16 vCPUs (AMD EPYC), summing to 11 min.", "Our DFT code, r²SCAN relaxation in a fixed cell, 2 runs (16 k-points, cell with vacuum, 6 steps): 33 s (36 atoms) and 63 s (24 atoms) on 4 vCPUs (Intel Xeon).", "Our DFT code, r²SCAN relaxation in a fixed cell, 4 runs (12 k-points, cell with vacuum): from 15 s (36 atoms, 7 steps) to 98 s (60 atoms, 7 steps) on 16 vCPUs, summing to 3.5 min.", "Our DFT code, r²SCAN single point, 5 runs (cell with vacuum): from 12 s (24 atoms, 9 k-points) to 24 s (24 atoms, 16 k-points) on 4 vCPUs, summing to 1.7 min.", "Our DFT code, r²SCAN single point, 4 runs (16 k-points, cell with vacuum): from 16 s (36 atoms) to 78 s (60 atoms) on 16 vCPUs (Intel Xeon), summing to 2.6 min.", "Our DFT code, r²SCAN single point, 3 runs (12 atoms): from 7 s (80 k-points) to 10 s (96 k-points) on 4 vCPUs (AMD EPYC 9R45), summing to 26 s.", "Our DFT code, r²SCAN single point with band energies, 3 runs: from 5 s (12 atoms, 45 k-points, bands at 1 k-point) to 1.7 min (36 atoms, 16 k-points, bands at 38 k-points, cell with vacuum) on 4 vCPUs (Intel Xeon), summing to 1.9 min.", "Our DFT code, r²SCAN single point with band energies, 2 runs (60 atoms, 16 k-points, bands at 29 k-points, cell with vacuum): 33 to 84 s each on 16 vCPUs (AMD EPYC).", "Our DFT code, HSE06 single point with band energies (12 atoms, 45 k-points, bands at 7 k-points): 2.2 min on 16 vCPUs (Intel Xeon).", "Our DFT code, HSE06 single point, 3 runs (cell with vacuum): from 71 s (24 atoms, 9 k-points) to 8.8 min (36 atoms, 6 k-points) on 16 vCPUs, summing to 16 min.", "Together these used 10 vCPU-hours.", "These runs were for 3 cuts of its faces together."]}}